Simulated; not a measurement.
{"formula": "Sc2AuGa", "space_group": "P4/mmm", "property": "Bader charges", "method": {"name": "r²SCAN, with Bader's analysis of the density", "program": "our DFT code", "known_error": "In our tests on over 100 crystals, our DFT code's and VASP's mean charges of an element differed by 0.01 e in the median, and by about 0.3 e at most, in perchlorates, where our DFT code's match a calculation with all the electrons."}, "notes": ["A Bader charge is not an oxidation state: in a salt it's usually smaller, and in an alloy it also counts how the atoms share the space.", "Our own script averages the atoms' charges, and gives any maximum of the density on a bond between two like atoms of a non-metal or metalloid to those atoms.", "Electrons between the atoms, as in an electride, count as an atom's unless the density has a maximum there.", "The values leave out spin–orbit coupling."], "structure": {"cell": {"a": 4.755, "c": 3.393}, "sites": [["Sc", "2e", 0, 0.5, 0.5], ["Au", "1a", 0, 0, 0], ["Ga", "1c", 0.5, 0.5, 0]], "relaxed_in": "r²SCAN", "starting_structure": "a calculated one from the Alexandria database"}, "values": {"mean_charges_e": {"Sc": 1.55, "Au": -1.83, "Ga": -1.28}, "mean_basin_volumes_Å3": {"Sc": 11.5, "Au": 28.8, "Ga": 24.9}}, "ground_state": {"method": "r²SCAN", "program": "our DFT code", "energy_above_hull_meV_per_atom": 28, "magnetic_order": "none"}, "run_times": {"this_property": ["Our DFT code, r²SCAN single point with Bader charges (4 atoms, 2,600 k-points): 20 s on 4 vCPUs (AMD EPYC)."]}}